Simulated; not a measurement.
{"film": "amorphous Ga–Zn oxide (Ga:Zn = 5:1)", "defect": "an oxygen vacancy", "series": "Oxygen vacancies in amorphous Ga–Zn oxide (Ga:Zn = 5:1), from site to site", "method": "Plane-wave PAW DFT in our DFT code, at the one k-point (¼, ¼, ¼) and at the film's own fixed lattice. r²SCAN found the structures, with the middle of a smooth cutoff at 330 eV in the searches and then at 540 eV. HSE06, DD-PBE0 and HISS are single points at those structures, at 510 eV. DD-PBE0 has 1/ε∞ = 0.309 of exact exchange, by the film's calculated ε∞, and HISS is a double range-separated hybrid. An even number of electrons was relaxed without spin, and then tested for a lower magnetic state in r²SCAN, but in the hybrids only at saddles with a narrow gap. \"HSE06, relaxed\" is no single point, but has each structure converged again in HSE06. At each charge DFT relaxed starting structures about the site, and for a full shell that stayed there a learned potential proposed more. The lowest form at the site was taken, which needn't be the lowest in the cell. Where hops were searched, it then settled, step by step, into any lower minimum that it reaches with its electrons kept, either over less than 0.2 eV or, if that minimum is no hop away, by a way no higher than its lowest hop. Values are for the settled form unless they say otherwise. A vacancy lies at that O site of the perfect film which is left over when all O are matched to those by the least movement, so it can move while trapped electrons stay on some of the same metals. An ionised one often settles at another site, and its main level then includes that move. Annealing, which wasn't done, would let an ionised one find lower sites and the glass close up further about it, and so raise its levels. A formation energy has the Fermi level at the conduction edge, counts O from ½O₂ and H from ½H₂ at rest, and has Kumagai and Oba's correction for a charge's images. A level (q/q′) is the Fermi level at which those charges tie. Levels are counted from the same method's conduction edge in the perfect cell, with its atoms at rest, so a negative one is in the gap and a positive one in the band. That edge is at Γ, from a 2×2×2 mesh. Electrons that spread over more than a quarter of the atoms are the band's, and give no value. Atoms' shares and charges, lengths and harmonic wavenumbers are r²SCAN's. A free energy adds the ideal gas and three modes for each atom that comes or goes, and no other change in the film's vibrations or edges. To see whether the glass itself had relaxed, each full shell's form was undone, with any missing O put back in the best of up to 25 holes. A form one hop away wasn't, and may include such a gain. It's the end of one of the lowest few hops, and others may end lower. In, Ga and Zn count as bonded to O within 2.65, 2.35 and 2.5 Å, and to H within 2.45, 2.2 and 2.25. A bond to O is broken or made if it passes that by 0.15 Å on both sides. Coordinates are in Å from the O, the vacant site, the H or the middle of two H.", "film's_making": "The film is modelled by 8 cubic, periodic and stoichiometric cells of 174 atoms, with no surface and no hydrogen of their own. A learned potential cooled each from a melt, at 10 K/ps from 1,900 to 700 K, at no pressure. r²SCAN relaxed the cells to zero pressure, though a cube keeps a shear stress of about 1 GPa, and aged them: it put a vacancy (neutral, and +2) or a proton at each O, or a hydride beside each metal atom, relaxed, undid that and relaxed again, and kept any form that was over 0.04 eV lower with no O–O or metal–metal bond. A wider search can still find lower ones. A sputtered or ALD film isn't made so, and its structure may differ.", "known_errors": "At 34 sites r²SCAN's search was repeated with twice the effort and another seed. Of their 60 forms, 49 kept their energy within 0.05 eV. Seven came out lower, by up to 0.4 eV (about 30% of r²SCAN's gap), and four higher, by up to 0.75. Forms in five compositions were relaxed again in cells eight times as large, in r²SCAN at the lower cutoff and with no new search. Some bare vacancies then gave their electrons to the band, and fell by 0.4 to 1.5 eV (30% of r²SCAN's gap or more), so the small cell can hold forms that a film wouldn't. They were all three neutral ones whose filled level lay within 0.3 eV of the conduction edge, three of 13 from there to 0.7, and seven of nine at +1 within 0.6, but none of 13 deeper forms. With electrons kept at the defect, 39 levels moved by 0.05 eV (root mean square; 4% of that gap), and 81 formation energies by 0.06, but 20 others, in which more than five atoms move over 0.5 Å, by 0.18 (15%). At the same structures, 16 r²SCAN levels differed in VASP by 0.04 eV, and 40 formation energies by 0.07 (root mean squares; 3 and 5% of the gap). From each method's conduction edge, 29 levels lay on average 0.57 eV higher in r²SCAN than in the RPA with G₀W₀'s edge, and 0.40 higher in HSE06 (19 and 14% of G₀W₀'s gap). DD-PBE0's and HISS's differed from the RPA's by 2 and 5% of it (root mean squares), though their gaps are 17% wider. Where the ionised vacancy barely stays at its site, how far it settles depends on the search. ", "lab_check": "We found no measured thermodynamic level or formation energy of this defect in an amorphous film, so those and their trends with composition are unchecked. In crystalline ZnO, each method makes the vacancy deep, with no stable +1 charge, as is observed. Its filled level's depth there was 32% (1.0 eV) less than its absorption peak's energy in HSE06, which misses our bar of 0.8 eV, and 9 to 11% less in DD-PBE0 and HISS. With no bar set, 53 neutral vacancies' filled levels in amorphous InGaZnO₄ were compared with the mean optical depths of states in two sorts of transistor, which were put down to vacancies only by comparison with DFT. On average HSE06's were 17 and 31% too shallow, DD-PBE0's 36 and 13% too deep, and HISS's within 15%. HSE06's gap of amorphous InGaZnO₄ is 21% under measured ones, and DD-PBE0's and HISS's are 8 to 9% over.", "cell": {"atoms": "Ga60 Zn12 O102", "side_Å": 12.78, "film's_density_g/cm³": 5.2}, "site": "cell 4, site 130 (Ga3), an O that was chosen at random, apart from its cell's others", "that_O_in_the_perfect_film": {"its_metals_(and_how_many_O_each_has)": "Ga at 1.81 Å (4 O), Ga at 1.87 Å (5 O), Ga at 1.96 Å (5 O)", "Bader_charge_e": -1.33, "electron's_potential_energy_over_the_mean_at_O_eV": -0.01, "atoms_within_3.5_Å_xyz": "O 0.00 0.00 0.00; Ga 0.72 -1.15 1.19; Ga -1.13 1.40 0.50; Ga -0.14 0.00 -1.95; O -1.58 1.17 -1.47; O 1.65 -0.77 -1.96; O 0.21 2.46 1.38; O 1.85 -0.14 2.25; O 1.58 -2.53 0.33; O -0.58 -2.28 1.91; O -2.31 0.91 1.92; O -1.11 -1.40 -2.69; Ga 1.42 1.67 2.63; Ga 2.97 0.56 -1.68"}, "cell's_gap_eV": {"r²SCAN": 2.16, "HSE06": 3.33, "DD-PBE0": 4.65, "HISS": 4.38, "HSE06, relaxed": 3.34}, "calculated_static_permittivity_in_the_correction": 11.0, "charges": [{"charge": "+2", "starting_structures": "27, of which 2 went to another place or bonding", "has_settled_at_another_O_site": {"its_metals_(and_how_many_O_each_has)": "Ga at 1.84 Å (4 O), Ga at 1.91 Å (5 O), Ga at 2.03 Å (5 O)", "Bader_charge_e": -1.32, "electron's_potential_energy_over_the_mean_at_O_eV": 0.25}, "from_the_chosen_site_Å": 2.46, "film's_change": {"furthest_move": "O by 2.27 Å", "move_over_0.5_Å": "10 O, 3 Ga and 1 Zn", "bonds_broken": "8 Ga–O and 1 Zn–O", "bonds_made": "9 Ga–O and 3 Zn–O"}, "atoms_within_3.5_Å_xyz": "O -0.69 0.99 0.95; Ga 1.59 -1.33 -0.48; Ga 0.47 0.20 2.17; O 1.18 -1.30 1.40; Ga -2.27 0.09 0.26; O 1.99 -0.17 -1.89; O 0.40 -2.50 -1.21; O -2.39 -1.35 -0.89; Ga -0.41 2.93 1.06; Ga 0.80 0.21 -3.21; O -1.04 0.59 -3.12; O 1.38 3.00 0.53; O -2.78 -0.62 1.89; Zn -1.35 -3.12 -0.71; O 0.61 2.62 -2.21", "formation_energy_eV": {"r²SCAN": 3.94, "HSE06": 4.2, "DD-PBE0": 5.35, "HISS": 5.21, "HSE06, relaxed": 4.22}, "of_which_the_images'_correction_in_r²SCAN_eV": 0.43, "a_lower_form_one_hop_away": {"hop": "the vacancy moves", "barrier_in_r²SCAN_eV": 0.6, "formation_energy_eV": {"r²SCAN": 3.78, "HSE06": 4.14, "DD-PBE0": 5.34, "HISS": 5.3, "HSE06, relaxed": 4.17}}, "formation_energy_at_the_chosen_site,_before_it_settles_eV": {"r²SCAN": 4.74, "HSE06": 5.1, "DD-PBE0": 6.28, "HISS": 6.29, "HSE06, relaxed": 5.14}}, {"charge": "+1", "starting_structures": "4, of which 1 gave electrons to the conduction band", "trapped_electrons": {"of_the_highest_filled_level": "Ga with 3 O has 30% (and gains 0.50 e), Ga with 4 O has 13% (and gains 0.21 e)", "closest_of_those_metals": "Ga–Ga at 2.97 Å, against 3.23 in the perfect film"}, "film's_change": {"furthest_move": "O by 0.70 Å", "move_over_0.5_Å": "2 O"}, "trapped_electrons'_Kohn–Sham_level_eV": {"r²SCAN": -1.61, "HSE06": -2.33, "DD-PBE0": -3.51, "HISS": -3.04, "HSE06, relaxed": -2.32}, "formation_energy_eV": {"r²SCAN": 4.61, "HSE06": 4.78, "DD-PBE0": 5.45, "HISS": 5.6, "HSE06, relaxed": 4.79}, "of_which_the_images'_correction_in_r²SCAN_eV": 0.14}, {"charge": "0", "starting_structures": "26", "trapped_electrons": {"of_the_highest_filled_level": "Ga with 3 O has 25% (and gains 0.76 e), Ga with 4 O has 16% (and gains 0.45 e)", "closest_of_those_metals": "Ga–Ga at 2.53 Å, against 3.23 in the perfect film"}, "film's_change": {"furthest_move": "O by 0.48 Å"}, "atoms_within_3.5_Å_xyz": "Ga 0.45 -0.89 1.08; Ga -1.03 1.11 0.65; O -1.44 0.75 -1.28; Ga -0.13 -0.04 -2.27; O 1.50 -0.64 -1.62; O 0.19 2.45 1.36; O 1.84 -0.11 2.16; O 1.41 -2.51 0.41; O -0.69 -2.22 1.89; O -2.35 0.96 2.04; Ga 1.44 1.68 2.59; Ga 2.94 0.59 -1.65; O -2.32 2.55 0.14; O -1.12 -1.39 -3.00", "trapped_electrons'_Kohn–Sham_level_eV": {"r²SCAN": -1.44, "HSE06": -2.17, "DD-PBE0": -3.32, "HISS": -2.81, "HSE06, relaxed": -2.18}, "formation_energy_eV": {"r²SCAN": 3.57, "HSE06": 3.4, "DD-PBE0": 3.52, "HISS": 3.78, "HSE06, relaxed": 3.4}}], "level_(+2/0)_from_the_conduction_edge_eV": {"r²SCAN": -0.18, "HSE06": -0.4, "DD-PBE0": -0.91, "HISS": -0.72, "HSE06, relaxed": -0.41}, "that_level_with_the_lower_forms_one_hop_away_eV": {"r²SCAN": -0.1, "HSE06": -0.37, "DD-PBE0": -0.91, "HISS": -0.76, "HSE06, relaxed": -0.39}, "stable_charge_at_the_conduction_edge,_before_any_hop": {"r²SCAN": "0", "HSE06": "0", "DD-PBE0": "0", "HISS": "0", "HSE06, relaxed": "0"}, "those_methods_agree_on_it": true, "levels_with_every_charge_at_the_chosen_site_eV": {"(+2/0)": {"r²SCAN": -0.58, "HSE06": -0.85, "DD-PBE0": -1.38, "HISS": -1.25, "HSE06, relaxed": -0.87}, "(+2/+1)": {"r²SCAN": -0.12, "HSE06": -0.32, "DD-PBE0": -0.83, "HISS": -0.69, "HSE06, relaxed": -0.35}, "(+1/0)": {"r²SCAN": -1.04, "HSE06": -1.38, "DD-PBE0": -1.93, "HISS": -1.81, "HSE06, relaxed": -1.4}}, "correlation_energy_U_there,_the_second_electron's_level_less_the_first's_eV": {"r²SCAN": -0.92, "HSE06": -1.06, "DD-PBE0": -1.09, "HISS": -1.12, "HSE06, relaxed": -1.05}, "notes": ["At charge +2, it settled further once its search was pooled with another in this cell.", "At charge +2, the film doesn't go back once the defect is undone, but in r²SCAN stays 0.41 eV over where it began."], "note_on_the_runs": "A run of rough relaxations has up to four, with the time of all and the steps of the longest.", "run_times": ["rough r²SCAN relaxations of a search, in our DFT code, 42 runs (173 to 174 atoms): 148 to 4,009 s each on 4 vCPUs (AMD EPYC, AMD EPYC 9755, Intel Xeon).", "relaxations with a learned potential, and not DFT, 2 runs (173 atoms): 4 to 6 s each on one shared H100.", "rough r²SCAN relaxations of a search, in our DFT code (174 atoms): 544 s on 8 vCPUs (AMD EPYC 9755).", "r²SCAN relaxation and single point, in our DFT code, 2 runs (173 to 174 atoms): 300 to 325 s each on 8 vCPUs (AMD EPYC 9755).", "single points in HSE06, DD-PBE0, HISS, with the search for lower states, in our DFT code, 4 runs (173 atoms): 37 to 135 s each on one H100.", "HSE06 relaxation and single point, in our DFT code, 4 runs (173 atoms): 20 to 58 s each on one H100.", "r²SCAN relaxation and single point, in our DFT code, 3 runs (173 atoms): 12 to 21 s each on one H100.", "rough r²SCAN relaxations of a search, in our DFT code, 4 runs (173 atoms): 11 to 21 s each on one H100.", "the molecule O₂ in each method, in our DFT code (2 atoms): 44 s on one H200.", "r²SCAN force constants by finite differences, in our DFT code (174 atoms): 325 s on 8 vCPUs (AMD EPYC 9755).", "rough r²SCAN relaxations of a search, in our DFT code (174 atoms): 8 s on one H200.", "r²SCAN relaxation and single point, in our DFT code (174 atoms): 11 s on one H200.", "single points in HSE06, DD-PBE0, HISS, with the search for lower states, in our DFT code (174 atoms): 35 s on one H200.", "HSE06 relaxation and single point, in our DFT code (174 atoms): 18 s on one H200.", "single points in r²SCAN, HSE06, DD-PBE0, HISS, with the search for lower states, in our DFT code (174 atoms): 113 s on one H200.", "single points in HSE06, with the search for lower states, in our DFT code (174 atoms): 34 s on one H200."]}